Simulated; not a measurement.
{"formula": "Y2Ni3Ge2", "space_group": "C2/m", "property": "optical response and colour of a metal", "method": {"name": "r²SCAN", "program": "dft", "known_error": "In our tests on 21 metals, its reflectance near 633 nm missed the measured one by 4 percentage points in the median, but by 19 to 28 in copper, TiN and AuAl₂, and in an earlier test by 38 in VN."}, "notes": ["The spectrum is that of independent particles, without local fields or spin–orbit coupling. The free electrons' damping isn't calculated, but taken as 0.1 eV. The transitions between bands are smeared by 0.1 eV, and their lifetimes, which would smooth peaks and dips, are left out.", "A reflectance is a flat surface's at normal incidence, and the colour is that of its mirror reflection in daylight. They and ε are means over polarisations. The film is free-standing and has that mean ε, and the sunlight is AM1.5G. The sphere is far smaller than the wavelength, and a value for a range is a mean over photon energy. The dip is the lowest clear local minimum from 390 to 750 nm, and its place is only rough.", "The lowest plasmon is taken as the first energy at which ε₁ rises through zero with an ε₂ under 2, or under 5 if that zero is sharp. The strongest peak of energy loss can lie far higher. Over 8 eV ε₁ often grazes zero, so the plasmon can be many eV wide, and another zero could have counted. Its energy hasn't been tested against measurement."], "structure": {"cell": {"a": 10.181, "b": 3.831, "c": 6.567, "beta": 114.91}, "sites": [["Y", "4i", 0.3665, 0, 0.2418], ["Ni", "2a", 0, 0, 0], ["Ni", "4i", 0.1181, 0, 0.4277], ["Ge", "4i", 0.3514, 0, 0.769]], "relaxed_in": "r²SCAN", "starting_structure": "a calculated one from the Alexandria database"}, "values": {"unscreened_plasma_energy_of_free_electrons_eV": 3.52, "least_unscreened_plasma_energy_over_polarisations_eV": 2.3, "polarisation_of_plasmon_and_onset": "in the direction in which the crystal conducts best", "lowest_plasmon_eV": 15.92, "interband_onset_eV": null, "reflectance_percent": {"450 nm": 43, "550 nm": 53, "633 nm": 50, "650 nm": 51}, "permittivity_at_633_nm": {"ε1": 1.4, "ε2": 17}, "dip_in_reflectance": {"wavelength_nm": 420, "reflectance_percent": 40}, "interband_ε2": {"0.5 eV": 68, "0.75 eV": 40, "1 eV": 25, "1.25 eV": 23, "1.5 eV": 21, "2 eV": 17, "3 eV": 11, "5 eV": 7.7}, "colour_CIELAB": {"L*": 77, "a*": -4, "b*": 9, "C*": 10}, "sunlight_absorbed_by_an_opaque_piece_percent": 45, "daylight_through_a_10_nm_film_percent": 28, "width_of_hyperbolic_range_eV": 0.0, "absorption_of_a_small_sphere_in_water_um2_per_um3": {"400 to 700 nm": 18, "700 to 1350 nm": 6.4}, "mean_interband_ε2_from_800_to_2500_nm": 32}, "ground_state": {"method": "r²SCAN", "program": "dft", "energy_above_hull_meV_per_atom": 106, "magnetic_order": "none"}, "notes_on_the_results": {"notes": ["The free electrons' plasma energy is 3.52 eV (4.7 along b, 3.1 at 43° from a and 2.3 at 18° from c). The plasmon is given for light polarised in the direction in which the crystal conducts best. That polarisation's ε₁ first rises through zero at 2.84 eV, but with an ε₂ of 10 that is too damped to count as a plasmon. The lowest zero that is sharp, or has little loss, is the plasmon at 15.92 eV.", "For light polarised in the direction in which the crystal conducts best, the ε₂ of the transitions between bands is already over 1 at 0.3 eV, the lowest energy that is looked at, so no onset is given. A clear window, in which it stays under 1 just above the plasmon, is looked for only where the plasmon lies under 5 eV.", "At 633 nm, by axis, ε is −2.5 + 18i along b, −1.7 + 16i nearly perpendicular to the ab plane and 8.4 + 16i at 9° from a. Depending on the polarisation, the reflectance runs from 46 to 55%, a contrast of 9 points.", "The absorption of a small sphere of it in water has no strong, clear peak between 0.5 and 5 eV, but rises to 55 μm² per μm³ by 5 eV. The sphere's plasmon needs ε₁ near −3.5 and a small ε₂.", "From 3.28 eV to 6.08 eV, ε₁ is negative for one polarisation and positive for another, and that is the widest of several such stretches. But to count as hyperbolic it has to be larger in size than ε₂ in both, and no such range is 0.05 eV wide. Within that stretch it comes nearest at 5.64 eV, where ε is −1.5 + 6.1i along b and 1.9 + 8.1i at 29° from a."]}, "run_times": {"this_property": ["r²SCAN single point with independent-particle optics (7 atoms, 525 k-points, 114 bands, k·p interpolation between the k-points): 2.8 min on 4 vCPUs (Intel Xeon)."]}}